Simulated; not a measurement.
{"formula": "Ta4AlC3", "space_group": "P6_3/mmc", "property": "the optical frequencies, with the atoms that move in each", "method": {"name": "lattice dynamics at Γ, starting from the crystal as relaxed in revTPSS", "program": "VASP 6.6.1", "run_in": "revTPSS", "as_run": ["VASP calculated the vibrations at Γ from displacements in revTPSS, for the relaxed crystal."], "in_general": "The harmonic frequencies at the zone centre of the primitive cell are calculated in the ground state's own method and magnetic order, for a metal or an insulator. They leave out the longitudinal shift, anharmonicity and the rest of the zone, so they can't show that a crystal is stable. Against 15 or more crystals' measurements, r²SCAN's and HSE06's highest frequency was typically 2 or 3% off, more if soft. Our DFT code gives the force constants, or VASP the forces on displaced atoms, from which our own scripts take them. The scripts impose the crystal's symmetry and the acoustic sum rule, and find the modes.", "caveats": ["Two forms have this group. This is β, with some Ta in trigonal prisms of C, and α is calculated apart."]}, "notes": ["VASP calculated the vibrations at Γ from displacements in revTPSS, for the relaxed crystal."], "structure": {"cell": {"a": 3.077, "c": 24.573}, "sites": [["Ta", "4f", "1/3", "2/3", 0.0547], ["Ta", "4f", "1/3", "2/3", 0.6593], ["Al", "2c", "1/3", "2/3", 0.25], ["C", "2a", 0, 0, 0], ["C", "4e", 0, 0, 0.1101]], "relaxed_in": "revTPSS", "starting_structure": "a calculated one from the Materials Project"}, "values": {"lowest_optical_vibration_at_Γ_in_cm⁻¹": 42, "highest_vibration_at_Γ_without_the_longitudinal_shift_in_cm⁻¹": 727}, "notes_on_the_results": {"notes": ["Optical vibrations at Γ in cm⁻¹, each with the element that has the largest share of its kinetic energy: 42 (×2, 95% Ta), 48 (×2, 92% Ta), 63 (95% Ta), 73 (×2, 97% Ta), 95 (92% Ta), 100 (×2, 95% Ta), 109 (×2, 99% Ta), 128 (98% Ta), 130 (×2, 97% Ta), 134 (×2, 100% Ta), 164 (96% Ta), 181 (99% Ta), 187 (×2, 93% Al), 187 (×2, 92% Al), 203 (99% Ta), 208 (100% Ta), 346 (93% Al), 348 (93% Al), 575 (95% C), 578 (×2, 96% C), 578 (×2, 96% C), 579 (95% C), 642 (×2, 98% C), 642 (×2, 98% C), 654 (×2, 97% C), 654 (×2, 97% C), 665 (98% C), 666 (98% C), 726 (99% C), 727 (99% C).", "Each element's frequency in cm⁻¹, if one of its atoms moved in every primitive cell, all in step, with the other atoms held, as a root mean square over sites and directions: Ta 148, Al 245 and C 628. That leaves out the forces between an atom and its own copies, the nearest 3.1 Å away, so an atom that moved alone could be far faster. The root mean square of all the frequencies at Γ, with the three acoustic ones as zero, is 408 cm⁻¹."]}, "run_times": {"this_calculation": ["VASP, revTPSS forces in one displaced cell for Γ phonons, 12 runs (16 atoms, 512 k-points): 23 min to 2.5 h each on 16 vCPUs, summing to 12 h."]}}